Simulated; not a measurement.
{"formula": "Li8TaNb7O24", "space_group": "R3", "property": "Seebeck coefficient against doping and temperature", "of": {"carriers": "holes"}, "method": {"name": "Boltzmann equation at a constant relaxation time, on r²SCAN's bands with spin–orbit coupling", "program": "The DFT code and BoltzTraP2 26.3.1"}, "notes": ["But for a few atoms, the crystal's cell is nearly 4 copies of a smaller one. The smaller cell's bands and phonon branches are folded into this one's zone, so a gap may be direct, or a state or mode lie at Γ, only by that folding.", "BoltzTraP2 interpolated the bands from 143 k-points that symmetry leaves distinct, and misses further points near the edges by about 3 meV.", "Each mass is that of one parabolic band with as many holes and the same conductivity or Seebeck coefficient.", "The values without an axis are for grains of all orientations side by side.", "While one sign of carrier conducts, the coefficient depends on how the relaxation time changes with energy, and not on its length. The second set of values has scattering in proportion to the density of states, which in doped crystals missed measurements by more, nearly always falling short, and sometimes had the wrong sign.", "Doping only moves the Fermi level in the static crystal's bands, which is crude at 10²¹ per cm³. Phonon drag and polarons are left out, and whether the crystal can be so doped or so heated isn't calculated.", "The remaining notes are on the crystal's structure and ground state.", "In a wide-gap oxide of Ti, V, Nb, Ta, Mo or W, the gap in r²SCAN is typically 0 to 15% below the measured edge of absorption, by our tests."], "caution": "Some of these results are doubtful; see the notes after them.", "values": {"net_doping_per_cm3": [1e+18, 1e+19, 1e+20, 1e+21], "seebeck_coefficient_microvolt_per_K": {"300 K": [736, 538, 344, 172], "600 K": [859, 661, 463, 272], "900 K": [919, 721, 523, 327]}, "seebeck_coefficient_with_scattering_by_density_of_states_microvolt_per_K": {"300 K": [620, 423, 230, 63], "600 K": [760, 562, 365, 179], "900 K": [844, 646, 448, 258]}, "seebeck_coefficient_by_axis_microvolt_per_K": {"a": {"300 K": [727, 529, 334, 160], "600 K": [849, 651, 453, 262], "900 K": [910, 712, 514, 319]}, "c": {"300 K": [773, 575, 381, 211], "600 K": [886, 688, 490, 296], "900 K": [939, 741, 543, 346]}}, "conductivity_over_relaxation_time_1e18_per_ohm_m_s": {"300 K": [0.0058, 0.058, 0.56, 4.4], "600 K": [0.0031, 0.031, 0.31, 2.9], "900 K": [0.0025, 0.025, 0.25, 2.4]}, "conductivity_over_relaxation_time_by_axis_1e18_per_ohm_m_s": {"a": {"300 K": [0.007, 0.069, 0.67, 5.1], "600 K": [0.0034, 0.034, 0.34, 3.1], "900 K": [0.0026, 0.026, 0.26, 2.5]}, "c": {"300 K": [0.0036, 0.036, 0.35, 3.1], "600 K": [0.0025, 0.025, 0.25, 2.5], "900 K": [0.0022, 0.022, 0.22, 2.2]}}, "fermi_level_below_the_valence_band_top_eV": {"300 K": [-0.15, -0.09, -0.03, 0.03], "600 K": [-0.39, -0.27, -0.15, -0.03], "900 K": [-0.65, -0.47, -0.29, -0.11]}, "conductivity_mass_in_electron_masses": {"300 K": [4.8, 4.8, 5.0, 6.3], "600 K": [9.0, 9.0, 9.1, 9.7], "900 K": [11, 11, 11, 12]}, "seebeck_mass_in_electron_masses": {"300 K": [6.6, 6.6, 6.7, 7.5], "600 K": [8.5, 8.5, 8.5, 8.7], "900 K": [9.0, 9.0, 9.0, 9.1]}, "highest_power_factor_over_relaxation_time_1e10_W_per_m_K2_s": {"300 K": 13, "600 K": 21, "900 K": 26}, "doping_at_that_power_factor_per_cm3": {"300 K": 1e+21, "600 K": 1e+21, "900 K": 1e+21}, "seebeck_coefficient_at_that_power_factor_microvolt_per_K": {"300 K": 172, "600 K": 272, "900 K": 327}, "gap_of_these_bands_eV": 3.96}, "structure": {"cell": {"a": 10.274, "c": 13.874}, "sites": [["Li", "3a", 0, 0, 0], ["Li", "3a", 0, 0, 0.4978], ["Li", "9b", 0.0001, 0.4999, 0.4984], ["Li", "9b", 0.1666, 0.8326, 0.3323], ["Ta", "3a", 0, 0, 0.7836], ["Nb", "3a", 0, 0, 0.2802], ["Nb", "9b", 0.0021, 0.5017, 0.281], ["Nb", "9b", 0.1666, 0.8334, 0.1135], ["O", "9b", 0.0222, 0.1717, 0.2171], ["O", "9b", 0.022, 0.3508, 0.7168], ["O", "9b", 0.0225, 0.6721, 0.2174], ["O", "9b", 0.0237, 0.8515, 0.7173], ["O", "9b", 0.1494, 0.4777, 0.217], ["O", "9b", 0.1497, 0.6719, 0.7173], ["O", "9b", 0.1616, 0.0185, 0.8834], ["O", "9b", 0.1615, 0.1445, 0.3839]], "relaxed_in": "r²SCAN", "starting_structure": "an ordered model of a disordered alloy, made by putting other elements into a structure from the Materials Project or the Crystallography Open Database and relaxing it with the learned potential PET-OMat"}, "ground_state": {"method": "r²SCAN", "program": "dft", "energy_above_hull_meV_per_atom": 0, "magnetic_order": "none"}, "notes_on_the_results": {"notes": ["The bands have a gap of 3.96 eV, against a gap of 4.01 eV without spin–orbit coupling.", "Within 0.3 eV of their top, the valence bands have maxima at a point near k = (0, 0, 0.5) (2 valleys, with one spin), at Γ (one valley, with one spin, 0.01 eV lower), at a point near k = (0, 0, 0.5) (2 valleys, with one spin, 0.02 eV lower), at Γ (one valley, with one spin, 0.04 eV lower) and further off at other points. Here k is in the reciprocal axes of the conventional cell. Valleys with a barrier of under 15 meV between them count as one. Where the coupling parts the spins, a valley that is named for a point may lie beside it.", "The highest power factor is sought among the dopings of 10¹⁷ to 10²¹ per cm³ that give the coefficient the carriers' own sign, and leave the Fermi level within 0.5 eV of the gap. At 300, 600 and 900 K it is still rising at one of those limits."], "on_the_method": {"known_error": "In our only tests with gaps over 1 eV in r²SCAN, on three oxides and TiCoSb, whose gaps reach 2.2 eV, it fell short of all 14 measured coefficients, typically by a third."}}, "run_times": {"this_property": ["r²SCAN+SOC single point with band energies, 3 runs (40 atoms, 3×3×3 k-mesh): from 47 s (bands at 20 k-points) to 2.6 min (bands at 82 k-points) on 16 vCPUs (AMD EPYC), summing to 5.6 min.", "BoltzTraP2, band interpolation and Boltzmann transport (40 atoms, 84 bands, 143 irreducible k-points): 8 s on 4 vCPUs (AMD EPYC).", "BoltzTraP2, band interpolation and search for valleys (40 atoms, 84 bands, 143 irreducible k-points): 2 s on 4 vCPUs (AMD EPYC).", "Together these used 90 vCPU-minutes."]}}